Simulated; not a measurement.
{"formula": "BaYNb6Cl18", "space_group": "R3", "property": "relaxed structure and formation energy", "method": {"name": "r²SCAN", "program": "dft", "known_error": "On oxides and halides in our tests, it missed measured formation enthalpies by 0.07 eV per atom and volumes by 1% on average. Its competing phases and elements may have used any of our builds. Put on one zero, their energies agreed within 0.13 meV per atom in nine of ten, but about one magnetic run in fifty ended in another state."}, "notes": ["A learned potential took the relaxation's first steps, and DFT finished it. No distortion of lower symmetry was looked for, except any that an order of spins or orbitals brings, so the crystal may be unstable against one.", "The hull is built from a list of measured and predicted phases of these elements, in the same method. Most of those were relaxed by a learned potential and then loosely by DFT, which in a few left the potential's cell as it was.", "In our tests the cohesive energies of 22 transition metals missed by 0.4 eV per atom on average, and a compound carries its elements' errors in proportion.", "A label such as Nb1 counts that element's sites, in the structure's order.", "The formation energy is relative to bcc Ba, hcp Y (ferromagnetic in r²SCAN, unlike the real metal; the moments lower that metal by about 40 meV per Y atom), bcc Nb and Cl₂ molecules.", "Our list of phases has no other structure of this formula, so none was compared.", "r²SCAN can choose the wrong magnetic order, or give one to a crystal that really has none."], "caution": "Some of these results are doubtful; see the notes after them.", "values": {"formation_energy_eV_per_atom": -1.834, "energy_above_hull_meV_per_atom": 17, "cohesive_energy_eV_per_atom": 4.45, "band_gap_eV": 0.35, "gap_is_direct": true, "least_direct_gap_eV": 0.35, "density_g_per_cm3": 3.7, "volume_Å3_per_atom": 24.51, "magnetic_order": "ferromagnetic", "kind_of_order_is_decided_in_this_method": false, "net_moment_μB_per_formula_unit": 1.0, "dimensions_of_bonding": 3, "is_polar": true, "nearest_neighbours_Å": {"Nb–Cl": 2.44, "Y–Cl": 2.61, "Ba–Cl": 3.36}, "neighbours": {"Ba": "12 Cl at 3.36 to 3.55 Å [BaCl₁₂ anticuboctahedron]", "Y": "6 Cl (3 at 2.61 and 3 at 2.71 Å) [YCl₆ octahedron]", "Nb1 and Nb2": "5 Cl at 2.44 to 2.73 Å and 4 Nb at 2.83 to 2.96 Å", "Cl1": "1 Y at 2.61 Å and 1 Nb at 2.68 Å", "Cl2, Cl5 and Cl6": "2 Nb at 2.47 to 2.51 Å (70 to 72° apart) and 1 Ba at 3.36 to 3.55 Å", "Cl3": "2 Nb at 2.44 and 2.45 Å (71° apart)", "Cl4": "1 Y at 2.71 Å, 1 Nb at 2.73 Å and 1 Ba at 3.41 Å"}, "lowest_mixture_of_other_formulas": [{"formula": "Nb3Cl7", "space_group": "Cmce", "share_of_atoms": 0.714, "formation_energy_eV_per_atom": -1.545, "structure_is_from": "the Materials Project"}, {"formula": "Ba2YCl7", "space_group": "P2_1/c", "share_of_atoms": 0.192, "formation_energy_eV_per_atom": -2.84, "structure_is_from": "the Materials Project"}, {"formula": "YCl3", "space_group": "C2/m", "share_of_atoms": 0.077, "formation_energy_eV_per_atom": -2.627, "structure_is_from": "the Materials Project"}, {"formula": "Nb", "share_of_atoms": 0.017}], "energy_above_that_mixture_meV_per_atom": 17}, "structure": {"cell": {"a": 9.312, "c": 25.461}, "sites": [["Ba", "3a", 0, 0, -0.0025], ["Y", "3a", 0, 0, 0.2765], ["Nb", "9b", 0.0392, 0.1998, 0.8236], ["Nb", "9b", 0.1745, 0.7076, 0.4012], ["Cl", "9b", 0.0318, 0.2469, 0.2193], ["Cl", "9b", 0.0479, 0.2335, 0.6687], ["Cl", "9b", 0.0545, 0.243, 0.4465], ["Cl", "9b", 0.1204, 0.7096, 0.005], ["Cl", "9b", 0.15, 0.7123, 0.557], ["Cl", "9b", 0.1464, 0.7199, 0.7774]], "relaxed_in": "r²SCAN", "before_relaxation": {"source": "a guess, made by putting other elements into another crystal's structure, and relaxing or resizing it with learned potentials", "space_group": "R3", "cell": {"a": 9.262, "c": 25.508}, "sites": [["Ba", "3a", 0, 0, 0], ["Y", "3a", 0, 0, 0.2763], ["Nb", "9b", 0.0377, 0.1963, 0.8249], ["Nb", "9b", 0.1766, 0.7065, 0.3998], ["Cl", "9b", 0.0344, 0.2494, 0.2192], ["Cl", "9b", 0.0473, 0.2357, 0.668], ["Cl", "9b", 0.057, 0.2444, 0.4465], ["Cl", "9b", 0.1209, 0.7107, 0.0051], ["Cl", "9b", 0.1473, 0.7117, 0.5576], ["Cl", "9b", 0.1468, 0.7211, 0.7775]]}}, "notes_on_the_results": {"notes": ["No state with opposed spins was obtained to compare with parallel ones, so the kind of order isn't decided.", "Through its 12 Cl, Ba shares faces with 3 Nb, edges with 3 Nb, and corners with 3 Y and 6 Nb. Through its 6 Cl, Y shares corners with 3 Ba and 6 Nb. Through its 5 Cl, Nb1 shares an edge with 1 Ba, and corners with 1 Ba, 1 Y and 4 Nb (Nb–Cl–Nb 70 to 72°). Through its 5 Cl, Nb2 shares a face with 1 Ba, and corners with 1 Ba, 1 Y and 4 Nb (Nb–Cl–Nb 70 to 72°).", "The relaxed crystal is itself among the listed phases, one built by analogy with a form of KYNb₆Cl₁₈.", "The band gap is direct, at Γ. Both edges of the gap belong to the majority spin. The valence bands are as high at a point near k = (0.67, −0.39, 0.56), to within 0.01 eV. Here k is in the reciprocal axes of the conventional cell.", "In r²SCAN, a gap as narrow as this crystal's is often half the real one, or less."]}, "run_times": {"relaxation_and_ground_state": ["The learned potential PET-MAD, first guess at the structure, which DFT may not use (26 atoms): 19 s on 4 vCPUs (AMD EPYC).", "r²SCAN single point (26 atoms, 16 k-points, spin-polarised): 57 s on 4 vCPUs (Intel Xeon).", "r²SCAN single point, 5 runs (26 atoms): from 8 s (50 k-points, light settings) to 35 s (50 k-points, spin-polarised, light settings) on 16 vCPUs, summing to 2.2 min.", "r²SCAN relaxation (26 atoms, 50 k-points, spin-polarised, 7 steps): 82 s on 16 vCPUs (Intel Xeon).", "r²SCAN single point with band energies, 2 runs (26 atoms, 4×4×4 k-mesh, spin-polarised): 68 s (bands at 26 k-points) and 90 s (bands at 41 k-points) on 16 vCPUs (Intel Xeon).", "Together these used 1.7 vCPU-hours."]}}